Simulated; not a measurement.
{"formula": "AgCd2GaS4", "space_group": "I-42m", "property": "point defect", "of": {"defect": "Li on Cd's site"}, "method": {"name": "r²SCAN supercell at one k-point, searched from several starting structures in PBEsol, corrected for its size, and set against HSE06's band edges", "program": "VASP 6.6.1, with our DFT code for the band edges and the permittivity, and pydefect 0.10.1 for the correction", "known_error": "Twenty-four acceptors' levels were 0.26 eV from measured ones on average, and mostly too deep, and localised holes were up to 0.8 eV too deep; formation energies were 0.5 eV off for Schottky and Frenkel pairs, nearly all in halides, and a like calculation of neutral oxygen vacancies was 0.8 eV off."}, "notes": ["Charges from +1 to −1 were calculated, in a supercell of 48 atoms whose images lie 10.7 Å apart. There, at one mean-value k-point, away from Γ, VASP relaxed nine defect structures with PBEsol, and then, with r²SCAN, the best at each charge that the defect held. A relaxation stops, often at its first step in the second functional, once it is predicted to gain under 4 meV more in the first or 8 meV in the second, and that gain is counted. One that runs out of steps may have up to 50 meV left. The size correction (after Kumagai and Oba) uses a static permittivity of 9.0 to 9.2 by axis.", "Only the nearest neighbours are listed, so longer bonds may be left out.", "The remaining notes are on the crystal's structure and ground state.", "r²SCAN puts Cu's and Ag's filled d levels too high, so such a compound's gap is typically 0.6 to 1.1 eV too narrow, and can close."], "caution": "Some of these results are doubtful; see the notes after them.", "structure": {"cell": {"a": 5.829, "c": 11.036}, "sites": [["Ag", "2a", 0, 0, 0], ["Cd", "4d", 0, 0.5, 0.25], ["Ga", "2b", 0, 0, 0.5], ["S", "8i", 0.2292, 0.2292, 0.3834]], "relaxed_in": "r²SCAN", "starting_structure": "a calculated one from the Alexandria database"}, "values": {"host_band_gap_eV": 2.1, "stable_charges": [0, -1], "further_charges_may_be_stable": true, "transition_levels": [{"charges": "0/-1", "above_valence_band_eV": 0.45, "below_conduction_band_eV": 1.65, "kind": "hole localised at the defect"}], "formation_energy_with_fermi_level_at_valence_band_top_eV": {"+1": 1.35, "0": 0.87, "-1": 1.33}, "formation_energy_with_fermi_level_in_mid_gap_eV": 0.28, "growth_for_these_energies": {"favours_the_defect": "most", "chemical_potentials_from_elements_at_0_K_eV": {"Li": -2.42, "Cd": -1.58}, "in_equilibrium_with": ["solid CdS from the Materials Project", "solid AgGaS₂ from the Materials Project", "solid AgS₂ (structure by analogy)", "solid Ag₂S from the Materials Project", "solid LiAgGa₂S₄ from OQMD"]}, "unpaired_electrons": {"0": 1, "-1": 0}}, "ground_state": {"method": "r²SCAN", "program": "our DFT code", "energy_above_hull_meV_per_atom": 1, "magnetic_order": "none"}, "notes_on_the_results": {"notes": ["Aligned by the mean electrostatic potential, HSE06's valence-band top lies 0.46 eV below r²SCAN's, and its conduction-band bottom 0.21 eV above r²SCAN's, whose gap is 1.43 eV with the supercell's settings. Unless it is said below, a deep level stays put while those edges move, so its depth changes by that edge's shift.", "At the level (0/−1) the hole is localised on and around one Ag (one with 4 S neighbours). Its energy is taken from the orbital that it empties, in the distorted cell with that orbital filled, since r²SCAN would spread it out, and moves with the valence-band top from r²SCAN to HSE06. In our tests holes that spread this far over their neighbours came out 0.2 to 0.3 eV too deep in a cell of the usual size. It isn't known whether the defect can turn positive, since no starting structure put a second hole into the first one's distortion.", "At a charge of −1, it has 4 S at 2.45 Å, where Cd had 4 S at 2.54 Å. At a charge of 0 the defect has the localised hole. 37% of its orbital is on one Ag, with 33% in all on three S nearby. The Ag's 4 bonds to S, of 2.54 to 2.61 Å, shorten by between 0.02 and 0.06 Å.", "At a charge of +1 it or the atoms near it can rearrange, but the best such structure that was found misses being stable by 0.47 eV where it comes nearest: it has 4 S at 2.32 to 2.45 Å, where Cd had 4 S at 2.54 Å, and lies 0.5 Å off the site, and 2 S atoms have moved 1.0 to 1.1 Å off their sites, and two S have formed a bond of 2.12 Å.", "The following capture's numbers are only for information, and aren't settled, since the carrier is loosely trapped, and in GaN such a one's emission came out 0.8 eV too low. At a charge of 0 the defect can capture an electron from the conduction-band bottom, which frees 1.65 eV. The atoms then move, by 2.2 amu^½ Å in mass-weighted distance, and give 0.24 eV to phonons, so the emission peaks at 1.41 eV. Of that relaxation, 0.10 eV is the correction for the cell's size, mostly for the ions' polarisation beyond it. The motion and its forces are only those within the cell. By the forces that set off that motion, the phonons' mean energy is 30 meV, and so the Huang–Rhys factor is 8.1. That makes the band 0.20 eV wide at half its height in the cold, and 0.28 eV at 300 K. The two states' parabolas cross 2.1 eV up, which is the classical barrier to capture without light. Any error in HSE06's gap passes into these energies.", "With the Fermi level less than 0.77 eV below the conduction-band bottom its energy is below zero, so it would form until it had pushed the Fermi level back.", "Another form of this crystal is 2 meV per atom lower, so this one may be unstable to a distortion that this supercell can't hold."]}, "run_times": {"this_property": ["Our DFT code, r²SCAN single point (8 atoms, 75 k-points): 6 s on 4 vCPUs (AMD EPYC).", "Our DFT code, HSE06 single point with band energies (8 atoms, 75 k-points, bands at 2 k-points): 48 s on 16 vCPUs (AMD EPYC).", "Our DFT code, r²SCAN single point with band energies (8 atoms, 5×5×5 k-mesh, bands at 4 k-points): 8 s on 4 vCPUs (AMD EPYC).", "Our DFT code, r²SCAN DFPT Γ-point phonons, permittivity and Born charges with their ground state (8 atoms, 147 k-points, further k-points of its own for the field's response): 43 s on 16 vCPUs (AMD EPYC).", "pydefect, finite-size charge corrections, 12 runs: 2 to 3 s each on 4 vCPUs (AMD EPYC), summing to 26 s.", "Its runs, timed or not, include those on the perfect crystal, and any on an element, but not those behind its hull of competing phases."]}}